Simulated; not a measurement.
{"subject": "A step of wet etching: the Si–O bond of Si(OH)₂–O in the ring Si(OH)₂O(SiH₂O)₃, attacked in water by HF with H₃PO₄, with 3 further water molecules", "context": "The cluster is a free molecule that stands for one site of SiO₂, with no lattice to hold it. The etchant is met in hot phosphoric acid with a fluoride. Clusters and etchants are crossed systematically, so this needn't be a workable etch, and one step's rate isn't a film's etch rate.", "cluster_smiles": "O[Si:1]1(O)O[SiH2]O[SiH2]O[SiH2][O:2]1", "etchant_smiles": "[FH:3].OP(O)(O)=O", "numbered_atoms": "1 is the centre, 2 leaves it, and 3 or an atom like it attacks. Protons on N, O, S and halogens are free to move, so the names are of the starting forms.", "total_charge": 0, "method": {"search": "A learned potential (OrbMol-v2), with a correction for the solvent that we fitted to DFT, searched at random for the complexes, intermediates and saddles, with protons passing directly or by way of the other molecules. It kept only paths on which the named etchant breaks the named bond, though a water may bind the centre too, and which leave the cluster's other bonds whole. So an attack by another of the molecules, on another bond or on a capping group may be faster. Most of that search ran on a quicker network that we taught to copy the potential, which then refined the lowest. All structures are closed shells, so no path by way of radicals, or of the solid's own electrons and holes, was searched.", "structures_and_vibrations": "B3LYP-D4 in PySCF, in a C-PCM continuum of water with SMD's radii (but at least 2 Å for metals), then converged the lowest candidates, followed each saddle downhill to both its ends by relaxations in short steps, and gave the vibrations, by differences of its forces. Its basis is def2-SVP on H to F, and def2-TZVP on heavier atoms without the main groups' f functions, with diffuse functions on N, chalcogens and halogens. Every structure, vibration and energy here is from DFT or beyond. ", "energies": "Final energies are single points by PySCF, in the def2-TZVPD basis with density fitting, in SMD's continuum of water at 25 °C, with SMD18's radii for Br and I and at least 2 Å for each metal. Elements past Kr have def2's scalar-relativistic core potentials, and there is no other relativity, no spin–orbit coupling and no counterpoise correction. The second continuum is C-PCM, with 1.2 times the van der Waals radii (1.32 Å for H, and at least 2.4 Å for metals) and no surface tensions. The values in a vacuum are on the same structures. There most ions with two or more negative charges don't bind their last electrons, which only the basis holds in. CCSD(T) is a composite estimate of its basis limit in a vacuum, with ωB97M-V's solvation energy added: Hartree–Fock in quadruple zeta, MP2's correlation extrapolated from triple and quadruple zeta (both by PySCF), and Psi4's DLPNO-CCSD(T) less its local MP2 in triple zeta, with its normal cut-offs, but for a tight one on pairs and looser ones on triples. The bases are jun-cc-pV(n+d)Z for H, B to F and Al to Cl, cc-pwCVnZ for the d block, and aug-cc-pwCVnZ less its highest diffuse shell for the heavier p block, with core potentials from Cu on. The d block's outer cores and the heavier p block's d shells are correlated, and other cores are frozen. On 14 small reactions of ours, the local approximation was 0.014 eV (0.6% of their mean size) from canonical CCSD(T) on average, and at most 0.04 eV (3%), and bound every complex a little too weakly.", "charges_and_bond_orders": "Charges, Wiberg's bond orders (both in intrinsic atomic orbitals) and frontier levels are ωB97M-V's in SMD. Atoms are numbered by their lines in that point's own structure, and angles are in degrees.", "free_energies": "A free energy adds to each method's energy the zero-point and thermal terms of a rigid rotor and harmonic oscillator, with Grimme's free-rotor entropy for soft modes, at 1 mol/L. Each state is the lowest arrangement that was found for it, with no symmetry number or entropy of conformers, so values are for one bond. Changes of conformer and of hydrogen bonds, the moves of protons away from an intermediate's centre or within the reactants' and products' complexes, and a metal's uptake of water are all taken to be fast.", "barriers_and_rates": "The barrier is the largest rise in free energy along the path, from the separate reactants, their complex, or any intermediate that is reached before that rise's top. B3LYP-D4, with estimated thermal terms, judges which minima off the path are so reached. But where such a minimum seemed deep enough to raise the barrier, and its way in lay within about 30 kJ/mol of that top, ωB97M-V at 25 °C settles it for all methods. Every method's barrier is along the path that is lowest by ωB97M-V, which needn't be its own lowest. Rates are Eyring's, with no tunnelling or recrossing. The continuum is that of pure water at 25 °C at every temperature, which is a rough stand-in for a hot or concentrated bath, and its own entropy is counted in the energy. Bringing molecules together costs a gas's entropy here, so a barrier from the separate reactants probably grows too fast with temperature, by roughly 15 kJ/mol in 100 K, and these rates give no reliable activation energy."}, "known_errors": "These calculations missed their check against measurements, in every method. On 31 measured rates of molecules in water, ωB97M-V's barriers are 13 kJ/mol (17%) off on average, which is over a hundredfold in rate. It orders 49 of 53 clearly different pairs of molecules' rates rightly, but its differences are about as far off as the measured ones are large. Against 19 etch rates of Si, Ge and their compounds, each taken as one site's barrier, it's 27 kJ/mol (30%) off, and orders only 16 of 21 clear pairs rightly, so it doesn't predict selectivities. Its 22 activation energies are 30 kJ/mol (51%) too low on average. No molecule tested an oxidation, fluoride's attack on Si, or any bond of Si or Ge but Si–O, and nothing tested HfO₂, ZrO₂, a low-k film or any III–V compound but AlN. For Si–O bonds, ωB97M-V's barriers are 13 kJ/mol (19%) too high on average for four methylsiloxanes with H₃O⁺ and OH⁻, but 30 (30%) too low against six etch rates of silica. In our own tests, three new searches in place of the one, with an earlier and less thorough way of following them up, moved 102 barriers by 4 kJ/mol (6%) on average, 13 of them by over 10, and by at most 26. Converging and vibrating the structures again in a triple-zeta basis on every atom moved 21 smaller cases' barriers by 1.2 kJ/mol (1.4%) on average, and by at most 4. The forces leave out the grid's response. Adding it, on a finer grid, moved 34 structures' free energies by 0.3 kJ/mol on average (0.4% of a typical barrier), and by at most 3.", "separate_reactants": {"about": "The zero of every level is the cluster alone at 1 mol/L, and the etchant together with its waters at 1 mol/L, each in the continuum. That leaves out the coming together of HF and H₃PO₄ from a dilute bath, whose free energy is +3 kJ/mol by ωB97M-V at 1 mol/L, from three waters round each.", "cluster": {"centre": "Si2", "centre's_charge": 1.97, "centre's_neighbours": [{"atoms": "Si2–O10", "group": "O(Si), which leaves", "length_ang": 1.622, "bond_order": 0.71, "charge": -1.02, "hydrogen_bonds_accepted": 0}, {"atoms": "Si2–O1", "group": "OH", "length_ang": 1.634, "bond_order": 0.75, "charge": -0.91, "hydrogen_bonds_accepted": 0, "angle_from_the_leaving_atom": 105}, {"atoms": "Si2–O3", "group": "OH", "length_ang": 1.631, "bond_order": 0.76, "charge": -0.91, "hydrogen_bonds_accepted": 0, "angle_from_the_leaving_atom": 111}, {"atoms": "Si2–O4", "group": "O(Si)", "length_ang": 1.618, "bond_order": 0.72, "charge": -1.02, "hydrogen_bonds_accepted": 0, "angle_from_the_leaving_atom": 111}], "highest_filled_eV": -10.744, "lowest_empty_eV": 0.69, "imaginary_modes_counted_as_real_per_cm": ["8i"]}, "etchant_with_its_waters": {"molecules": "H₃PO₄ + HF + 3 H₂O", "highest_filled_eV": -11.449}}, "mechanism": "associative: the centre takes a new group, and the bond breaks afterwards", "lowest_path_found": [{"point": "the reactants' complex", "molecules": "Si₄H₈O₆ + H₃PO₄ + F⁻ + H₃O⁺ + 2 H₂O", "free_energy_at_25_C_kJ_per_mol": {"ωB97M-V": 24.0, "PBE0-D3(BJ)": 13.8, "r²SCAN-D4": 10.2, "LC-ωPBE-D3(BJ)": 16.5, "ωB97M-V in C-PCM": 31.2}, "energy_without_thermal_terms_by_ωB97M-V_kJ_per_mol": -45.6, "centre": "Si2", "centre's_charge": 1.96, "centre's_neighbours": [{"atoms": "Si2–O10", "group": "O(Si), which leaves", "length_ang": 1.619, "bond_order": 0.72, "charge": -1.01, "hydrogen_bonds_accepted": 0}, {"atoms": "Si2–O1", "group": "OH", "length_ang": 1.63, "bond_order": 0.77, "charge": -0.91, "hydrogen_bonds_accepted": 0, "angle_from_the_leaving_atom": 105}, {"atoms": "Si2–O3", "group": "OH", "length_ang": 1.632, "bond_order": 0.74, "charge": -0.89, "hydrogen_bonds_accepted": 1, "angle_from_the_leaving_atom": 112}, {"atoms": "Si2–O4", "group": "O(Si)", "length_ang": 1.621, "bond_order": 0.71, "charge": -1.01, "hydrogen_bonds_accepted": 0, "angle_from_the_leaving_atom": 111}]}, {"point": "saddle 1", "what": "Between the two ends of its descents, Si2–F11 forms and H28 moves from F11 to O17.", "unstable_mode_per_cm": "169i", "that_mode_mostly_changes": ["Si2–F11", "F11–H28"], "free_energy_at_25_C_kJ_per_mol": {"ωB97M-V": 56.3, "PBE0-D3(BJ)": 59.9, "r²SCAN-D4": 50.8, "LC-ωPBE-D3(BJ)": 58.0, "ωB97M-V in C-PCM": 65.5}, "energy_without_thermal_terms_by_ωB97M-V_kJ_per_mol": -20.7, "centre": "Si2", "centre's_charge": 1.91, "centre's_neighbours": [{"atoms": "Si2–O10", "group": "O(Si), which leaves", "length_ang": 1.639, "bond_order": 0.69, "charge": -1.01, "hydrogen_bonds_accepted": 0}, {"atoms": "Si2–O1", "group": "OH", "length_ang": 1.66, "bond_order": 0.69, "charge": -0.86, "hydrogen_bonds_accepted": 1, "angle_from_the_leaving_atom": 114}, {"atoms": "Si2–O3", "group": "OH", "length_ang": 1.643, "bond_order": 0.76, "charge": -0.91, "hydrogen_bonds_accepted": 0, "angle_from_the_leaving_atom": 118}, {"atoms": "Si2–O4", "group": "O(Si)", "length_ang": 1.667, "bond_order": 0.64, "charge": -1.02, "hydrogen_bonds_accepted": 0, "angle_from_the_leaving_atom": 101}, {"atoms": "Si2–F11", "group": "F", "length_ang": 2.198, "bond_order": 0.21, "charge": -0.63, "hydrogen_bonds_accepted": 1, "angle_from_the_leaving_atom": 81}], "other_changing_bonds": [{"atoms": "F11–H28", "length_ang": 1.297, "bond_order": 0.28}, {"atoms": "O17–H28", "length_ang": 1.088, "bond_order": 0.55}]}, {"point": "intermediate 1", "what": "an adduct", "molecules": "Si₄H₈O₆F⁻ + H₃PO₄ + H₃O⁺ + 2 H₂O", "free_energy_at_25_C_kJ_per_mol": {"ωB97M-V": 45.2, "PBE0-D3(BJ)": 44.4, "r²SCAN-D4": 37.0, "LC-ωPBE-D3(BJ)": 42.9, "ωB97M-V in C-PCM": 52.0}, "energy_without_thermal_terms_by_ωB97M-V_kJ_per_mol": -36.3, "centre": "Si2", "centre's_charge": 1.9, "centre's_neighbours": [{"atoms": "Si2–O10", "group": "O(Si), which leaves", "length_ang": 1.78, "bond_order": 0.51, "charge": -1.0, "hydrogen_bonds_accepted": 1}, {"atoms": "Si2–O1", "group": "OH", "length_ang": 1.664, "bond_order": 0.73, "charge": -0.9, "hydrogen_bonds_accepted": 0, "angle_from_the_leaving_atom": 90}, {"atoms": "Si2–O3", "group": "OH", "length_ang": 1.693, "bond_order": 0.65, "charge": -0.85, "hydrogen_bonds_accepted": 1, "angle_from_the_leaving_atom": 90}, {"atoms": "Si2–O4", "group": "O(Si)", "length_ang": 1.659, "bond_order": 0.65, "charge": -1.01, "hydrogen_bonds_accepted": 0, "angle_from_the_leaving_atom": 93}, {"atoms": "Si2–F11", "group": "F", "length_ang": 1.746, "bond_order": 0.46, "charge": -0.62, "hydrogen_bonds_accepted": 1, "angle_from_the_leaving_atom": 176}]}, {"point": "saddle 2", "what": "Between the two ends of its descents, Si2–O10 breaks and H37 moves from O19 to O10.", "unstable_mode_per_cm": "610i", "that_mode_mostly_changes": ["O10–H37", "O19–H37"], "free_energy_at_25_C_kJ_per_mol": {"ωB97M-V": 43.9, "PBE0-D3(BJ)": 44.6, "r²SCAN-D4": 37.5, "LC-ωPBE-D3(BJ)": 41.0, "ωB97M-V in C-PCM": 54.1}, "energy_without_thermal_terms_by_ωB97M-V_kJ_per_mol": -24.7, "note": "By ωB97M-V, with the thermal terms, it lies under a neighbouring minimum, and so is no barrier from that side.", "centre": "Si2", "centre's_charge": 1.92, "centre's_neighbours": [{"atoms": "Si2–O10", "group": "O(Si), which leaves", "length_ang": 1.899, "bond_order": 0.4, "charge": -0.92, "hydrogen_bonds_accepted": 1}, {"atoms": "Si2–O1", "group": "OH", "length_ang": 1.658, "bond_order": 0.72, "charge": -0.89, "hydrogen_bonds_accepted": 0, "angle_from_the_leaving_atom": 85}, {"atoms": "Si2–O3", "group": "OH", "length_ang": 1.681, "bond_order": 0.67, "charge": -0.85, "hydrogen_bonds_accepted": 1, "angle_from_the_leaving_atom": 88}, {"atoms": "Si2–O4", "group": "O(Si)", "length_ang": 1.649, "bond_order": 0.68, "charge": -1.01, "hydrogen_bonds_accepted": 0, "angle_from_the_leaving_atom": 91}, {"atoms": "Si2–F11", "group": "F", "length_ang": 1.689, "bond_order": 0.52, "charge": -0.64, "hydrogen_bonds_accepted": 0, "angle_from_the_leaving_atom": 176}], "other_changing_bonds": [{"atoms": "O10–H37", "length_ang": 1.213, "bond_order": 0.41}, {"atoms": "O19–H37", "length_ang": 1.207, "bond_order": 0.42}]}, {"point": "the products' complex", "molecules": "Si₄H₉O₆F + H₃PO₄ + 3 H₂O", "free_energy_at_25_C_kJ_per_mol": {"ωB97M-V": 14.8, "PBE0-D3(BJ)": 7.5, "r²SCAN-D4": 3.3, "LC-ωPBE-D3(BJ)": 17.4, "ωB97M-V in C-PCM": 14.2}, "energy_without_thermal_terms_by_ωB97M-V_kJ_per_mol": -58.1, "centre": "Si2", "centre's_charge": 1.99, "centre's_neighbours": [{"atoms": "Si2–O10", "group": "OH(Si), which leaves", "length_ang": 3.613, "bond_order": 0, "charge": -0.87, "hydrogen_bonds_accepted": 2}, {"atoms": "Si2–O1", "group": "OH", "length_ang": 1.611, "bond_order": 0.81, "charge": -0.93, "hydrogen_bonds_accepted": 0}, {"atoms": "Si2–O3", "group": "OH", "length_ang": 1.627, "bond_order": 0.76, "charge": -0.9, "hydrogen_bonds_accepted": 1}, {"atoms": "Si2–O4", "group": "O(Si)", "length_ang": 1.616, "bond_order": 0.74, "charge": -1.02, "hydrogen_bonds_accepted": 0}, {"atoms": "Si2–F11", "group": "F", "length_ang": 1.611, "bond_order": 0.62, "charge": -0.58, "hydrogen_bonds_accepted": 0}]}], "barrier": {"at_25_C_kJ_per_mol": {"ωB97M-V": 56.3, "PBE0-D3(BJ)": 59.9, "r²SCAN-D4": 50.8, "LC-ωPBE-D3(BJ)": 58.0, "ωB97M-V in C-PCM": 65.5}, "range_over_the_methods_kJ_per_mol": 14.7, "that_range_as_percent_of_ωB97M-V's_barrier": 26, "by_ωB97M-V_it_runs": "from the separate reactants to saddle 1", "its_parts_by_ωB97M-V_kJ_per_mol": {"energy_in_a_vacuum": -20.7, "the_continuum": 0.0, "zero_point_energy": 12.7, "thermal_enthalpy": -3.4, "minus_T_times_entropy": 67.8}, "the_same_rise_by_the_structures'_B3LYP-D4_kJ_per_mol": 54.6}, "rates": [{"celsius": 25, "barrier_by_ωB97M-V_kJ_per_mol": 56.3, "log10_of_the_rate_per_second_with_1_mol_per_L_of_etchant_with_its_parts_together": {"ωB97M-V": 2.9, "PBE0-D3(BJ)": 2.3, "r²SCAN-D4": 3.9, "LC-ωPBE-D3(BJ)": 2.6, "ωB97M-V in C-PCM": 1.3}}, {"celsius": 80, "barrier_by_ωB97M-V_kJ_per_mol": 69.0, "log10_of_the_rate_per_second_with_1_mol_per_L_of_etchant_with_its_parts_together": {"ωB97M-V": 2.7, "PBE0-D3(BJ)": 2.1, "r²SCAN-D4": 3.5, "LC-ωPBE-D3(BJ)": 2.4, "ωB97M-V in C-PCM": 1.3}}, {"celsius": 160, "barrier_by_ωB97M-V_kJ_per_mol": 87.5, "log10_of_the_rate_per_second_with_1_mol_per_L_of_etchant_with_its_parts_together": {"ωB97M-V": 2.4, "PBE0-D3(BJ)": 2.0, "r²SCAN-D4": 3.1, "LC-ωPBE-D3(BJ)": 2.2, "ωB97M-V in C-PCM": 1.3}}], "net_reaction": {"about": "That bond's reaction with the neutral reagent, between separate molecules in the continuum with no explicit water, each at 1 mol/L but for water, which is pure. Against eight measured equilibria, ωB97M-V's net reactions are 28 kJ/mol (109%) too favourable for the four in which HF replaces a borate's OH, and 6 (47%) off on average for the rest. Against the NBS tables (Wagman et al., J. Phys. Chem. Ref. Data 11, Suppl. 2, 1982), ωB97M-V in SMD hydrates a lone HF 14 kJ/mol (43%) too weakly, and a water 4 kJ/mol (16%) too strongly, which by itself makes the side with HF too high.", "smiles": "F + O[Si]1(O)O[SiH2]O[SiH2]O[SiH2]O1 >> O[SiH2]O[SiH2]O[SiH2]O[Si](O)(O)F", "free_energy_at_25_C_kJ_per_mol": {"ωB97M-V": -5.7, "PBE0-D3(BJ)": -5.5, "r²SCAN-D4": -10.5, "LC-ωPBE-D3(BJ)": -3.1, "CCSD(T)": -1.9, "ωB97M-V in C-PCM": -3.5}, "energy_without_thermal_terms_by_ωB97M-V_kJ_per_mol": -48.8}, "other_saddles_or_held_points": {"about": "These are the structures' own B3LYP-D4 energies, with no thermal terms, above the reactants' complex. None is on the paths above.", "list": [{"between": ["intermediate 1", "an adduct"], "is_a_saddle": true, "energy_kJ_per_mol": 32.2, "changing_bonds_ang": ["O–H 1.24", "O–H 1.18"]}, {"between": ["the products' complex", "an adduct"], "is_a_saddle": true, "energy_kJ_per_mol": 42.9, "changing_bonds_ang": ["Si–O 2.18"]}, {"between": ["intermediate 1", "an adduct"], "is_a_saddle": true, "energy_kJ_per_mol": 45.8, "changing_bonds_ang": ["O–H 1.22", "O–H 1.19"]}, {"between": ["the reactants' complex", "an adduct"], "is_a_saddle": true, "energy_kJ_per_mol": 55.5, "changing_bonds_ang": ["Si–F 2.27", "O–H 1.52", "F–H 1.46", "O–H 1.03", "O–H 1.03"]}]}, "starts_in_the_search": 10697, "series": ["Si(OH)₂ in a ring of O and SiH₂, in which what changes is the ring's size", "Si(OH)₂–O in the ring Si(OH)₂O(SiH₂O)₃ with each etchant"], "structures_ang": {"the separate cluster": ["O -2.211 0.746 1.467", "Si -0.635 1.121 1.252", "O -0.137 2.342 2.213", "O -0.339 1.629 -0.256", "Si 0.154 1.433 -1.803", "O 0.907 -0.010 -1.973", "Si 0.904 -1.643 -1.851", "O 0.409 -2.089 -0.355", "Si 0.445 -1.830 1.262", "O 0.181 -0.243 1.573", "H -2.886 1.430 1.338", "H -0.275 2.275 3.170", "H -1.032 1.480 -2.681", "H 1.126 2.494 -2.123", "H -0.047 -2.215 -2.824", "H 2.286 -2.110 -2.078", "H 1.777 -2.171 1.799", "H -0.627 -2.641 1.869"], "the reactants' complex": ["O 3.773 -1.210 -0.596", "Si 2.231 -0.685 -0.537", "O 1.964 0.319 0.723", "O 1.852 0.159 -1.869", "Si 0.854 0.958 -2.882", "O -0.704 0.457 -2.653", "Si -1.621 -0.919 -2.715", "O -0.802 -2.161 -2.055", "Si 0.143 -2.993 -1.017", "O 1.324 -2.022 -0.432", "F 1.816 -0.520 3.120", "O -1.424 1.492 2.728", "P -1.381 1.302 1.244", "O -0.101 1.921 0.567", "O -2.580 2.027 0.572", "O -1.446 -0.208 0.833", "O -0.467 -1.798 2.596", "O 0.632 1.261 4.172", "O -2.386 2.630 -1.903", "H 4.494 -0.563 -0.570", "H 1.966 -0.035 1.664", "H 0.886 2.401 -2.590", "H 1.268 0.648 -4.264", "H -1.885 -1.250 -4.129", "H -2.859 -0.646 -1.966", "H 0.763 -4.109 -1.756", "H -0.667 -3.471 0.119", "H 0.427 -1.438 2.816", "H -0.215 1.392 3.587", "H 0.727 1.349 0.637", "H -2.516 2.255 -0.428", "H -0.319 -2.699 2.273", "H -1.058 -0.867 1.518", "H 1.149 2.084 4.128", "H 1.214 0.459 3.712", "H -3.233 2.554 -2.371", "H -1.819 1.926 -2.279"], "saddle 1": ["O 1.220 0.914 -0.423", "Si 1.862 -0.566 -0.814", "O 3.487 -0.806 -0.769", "O 1.693 -0.468 -2.470", "Si 0.963 0.289 -3.706", "O -0.632 -0.104 -3.759", "Si -1.829 -1.099 -3.258", "O -1.361 -1.961 -1.950", "Si -0.234 -2.818 -1.128", "O 0.891 -1.839 -0.466", "F 2.184 -0.641 1.359", "O -1.761 2.107 1.512", "P -2.096 0.927 0.534", "O -1.338 1.194 -0.812", "O -3.622 1.095 0.183", "O -1.871 -0.423 1.114", "O 0.177 -1.054 2.578", "O 0.556 0.844 4.401", "O 0.782 2.213 2.017", "H 1.259 1.222 0.510", "H 3.825 -0.912 0.133", "H 1.049 1.758 -3.558", "H 1.597 -0.160 -4.963", "H -2.143 -2.038 -4.357", "H -3.009 -0.295 -2.896", "H 0.422 -3.761 -2.062", "H -0.915 -3.530 -0.032", "H 1.086 -0.890 2.003", "H -0.769 2.212 1.724", "H -0.332 1.120 -0.732", "H -3.880 1.944 -0.216", "H -0.619 -0.801 2.004", "H 0.222 -0.400 3.332", "H -0.177 1.151 4.959", "H 1.291 0.665 5.010", "H 0.848 1.813 2.915", "H 1.175 3.098 2.082"], "intermediate 1": ["O -2.403 0.822 1.860", "Si -1.498 0.753 0.466", "O -2.129 0.749 -1.105", "O 0.158 0.764 0.547", "Si 1.477 0.519 1.449", "O 1.407 -0.968 2.188", "Si 0.575 -1.692 3.419", "O -0.968 -1.964 2.957", "Si -1.974 -2.103 1.658", "O -1.576 -1.026 0.495", "F -1.508 2.495 0.353", "O 0.820 -0.262 -2.973", "P 0.757 1.222 -3.100", "O -0.684 1.814 -2.948", "O 1.245 1.713 -4.526", "O 1.719 1.973 -2.141", "O 2.034 -2.785 0.062", "O 0.781 3.641 -0.486", "O 0.012 -2.006 -1.316", "H -2.592 1.717 2.175", "H -2.387 -0.132 -1.416", "H 2.662 0.497 0.576", "H 1.576 1.544 2.511", "H 0.561 -0.797 4.593", "H 1.250 -2.974 3.694", "H -3.353 -1.932 2.151", "H -1.787 -3.446 1.065", "H 1.968 -3.717 0.325", "H 0.319 -1.262 -1.956", "H -1.275 1.402 -2.225", "H 0.856 1.235 -5.279", "H 1.956 -2.274 0.893", "H 1.319 2.675 -1.490", "H -0.069 3.269 -0.153", "H 0.552 4.488 -0.899", "H 0.829 -2.340 -0.793", "H -0.632 -1.612 -0.632"], "saddle 2": ["O -2.475 -0.451 2.284", "Si -1.596 0.070 0.978", "O -2.244 0.322 -0.553", "O 0.042 0.192 1.125", "Si 1.384 -0.670 1.452", "O 1.166 -1.543 2.829", "Si 0.139 -2.421 3.753", "O -0.988 -3.157 2.818", "Si -1.888 -3.086 1.452", "O -1.445 -1.770 0.536", "F -1.832 1.706 1.326", "O 0.108 -0.384 -3.179", "P 0.430 0.990 -2.708", "O -0.808 1.795 -2.164", "O 0.988 1.880 -3.864", "O 1.501 0.917 -1.559", "O 1.891 3.219 -0.338", "O 1.914 4.123 -2.993", "O -0.384 -2.352 -1.559", "H -2.790 0.250 2.873", "H -2.448 -0.473 -1.067", "H 1.700 -1.612 0.359", "H 2.493 0.274 1.688", "H -0.532 -1.527 4.718", "H 0.916 -3.472 4.438", "H -3.319 -3.069 1.795", "H -1.556 -4.262 0.621", "H 2.674 3.272 0.234", "H -0.205 -1.560 -2.166", "H -1.400 1.275 -1.532", "H 1.373 2.784 -3.570", "H 1.146 3.500 0.218", "H 1.656 1.769 -1.047", "H 1.984 3.946 -2.027", "H 2.820 4.307 -3.288", "H 0.482 -2.749 -1.368", "H -0.897 -2.033 -0.514"], "the products' complex": ["O 0.626 -1.792 -0.096", "Si 0.281 -1.413 1.432", "O -0.189 0.132 1.624", "O 1.524 -1.813 2.383", "Si 3.118 -1.511 2.659", "O 3.695 -0.542 1.477", "Si 4.103 -0.238 -0.080", "O 3.140 0.929 -0.689", "Si 2.098 2.188 -0.679", "O 0.551 1.646 -0.472", "F -0.952 -2.298 1.971", "O -2.642 -1.562 -1.951", "P -1.827 -0.374 -2.530", "O -0.437 -0.253 -1.977", "O -1.845 -0.757 -4.065", "O -2.634 0.951 -2.408", "O -3.449 -1.550 0.444", "O -2.845 0.847 1.591", "O -2.149 2.501 -0.478", "H 0.199 -1.286 -0.840", "H 0.093 0.784 0.930", "H 3.248 -0.802 3.944", "H 3.830 -2.804 2.655", "H 5.499 0.242 -0.102", "H 3.925 -1.460 -0.890", "H 2.367 3.077 0.467", "H 2.228 2.878 -1.979", "H -2.483 2.015 0.316", "H -2.945 -1.522 -0.956", "H -2.423 1.591 -1.606", "H -1.318 -0.174 -4.638", "H -2.893 -2.154 0.962", "H 0.178 0.995 -1.140", "H -1.915 0.608 1.810", "H -3.260 1.120 2.424", "H -3.321 -0.665 0.874", "H -1.174 2.466 -0.388"]}, "run_times": ["search by a learned potential (OrbMol-v2) plus a model of solvation (37 atoms): 1,123 s on 32 vCPUs (AMD EPYC).", "convergence of saddles, with the descents to their ends, by B3LYP-D4 in C-PCM water, in PySCF, 6 runs (37 atoms): 1,542 to 2,723 s each on 16 vCPUs (AMD EPYC, Intel Xeon).", "relaxation of the lowest candidates by B3LYP-D4 in C-PCM water, in PySCF, 5 runs (37 atoms): 267 to 2,598 s each on 16 vCPUs (AMD EPYC, Intel Xeon).", "vibrations by B3LYP-D4 in C-PCM water, in PySCF, 10 runs (37 atoms): 972 to 2,105 s each on 32 vCPUs (AMD EPYC, Intel Xeon).", "def2-TZVPD single points in PySCF, in four functionals in SMD water, and in ωB97M-V also in C-PCM and a vacuum, 10 runs (37 atoms): 821 to 1,579 s each on 16 vCPUs (AMD EPYC, Intel Xeon).", "search by a learned potential (OrbMol-v2) plus a model of solvation, 4 runs (18 to 20 atoms): 234 to 689 s each on 16 vCPUs (AMD EPYC, Intel Xeon).", "relaxation of the lowest candidates by B3LYP-D4 in C-PCM water, in PySCF, 4 runs (18 to 20 atoms): 194 to 342 s each on 8 vCPUs (AMD EPYC, Intel Xeon).", "vibrations by B3LYP-D4 in C-PCM water, in PySCF, 4 runs (18 to 20 atoms): 242 to 442 s each on 16 vCPUs (AMD EPYC, Intel Xeon).", "def2-TZVPD single points in PySCF, in four functionals in SMD water, and in ωB97M-V also in C-PCM and a vacuum, 5 runs (2 to 20 atoms): 11 to 614 s each on 4 vCPUs (AMD EPYC, Intel Xeon).", "search by a learned potential (OrbMol-v2) plus a model of solvation (2 atoms): 11 s on 4 vCPUs (AMD EPYC).", "relaxation of the lowest candidates by B3LYP-D4 in C-PCM water, in PySCF (2 atoms): 12 s on 4 vCPUs (AMD EPYC).", "vibrations by B3LYP-D4 in C-PCM water, in PySCF (2 atoms): 7 s on 4 vCPUs (AMD EPYC)."]}